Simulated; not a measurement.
{"formula": "Ca3Ir2B", "space_group": "C2/c", "property": "electric field gradients and quadrupole couplings", "method": {"name": "r²SCAN", "program": "dft", "known_error": "These runs use's own PAW data, which differ from the ground state's."}, "notes": ["The gradients are for atoms at rest. Vzz is the tensor's principal value of largest size. A coupling is the size of eQVzz/h, for the isotope's tabulated quadrupole moment Q (Stone, IAEA, INDC(NDS)-0833, 2021). A site's number counts its element's sites in the structure's order.", "Spin–orbit coupling is left out, which can move the gradients at and beside Ir. In our tests it moved some heavy elements' by next to nothing, and Bi's in Bi₂Se₃ by over half."], "caution": "Some of these results are doubtful; see the notes after them.", "values": {"sites": {"Ca1": {"Vzz_1e21_V_per_m2": 2.83, "asymmetry": 0.47, "isotope": "43Ca", "quadrupole_coupling_size_MHz": 2.79, "highest_NQR_line_MHz": 0.585}, "Ca2": {"Vzz_1e21_V_per_m2": 4.19, "asymmetry": 0.69, "isotope": "43Ca", "quadrupole_coupling_size_MHz": 4.13, "highest_NQR_line_MHz": 0.841}, "Ir": {"Vzz_1e21_V_per_m2": -32.1, "asymmetry": 0.34, "Vzz_axis": "towards a neighbouring B", "isotope": "191Ir", "quadrupole_coupling_size_MHz": 633, "highest_NQR_line_MHz": 323}, "B": {"Vzz_1e21_V_per_m2": -2.42, "asymmetry": 0.04, "isotope": "11B", "quadrupole_coupling_size_MHz": 2.37, "highest_NQR_line_MHz": 1.19}}}, "structure": {"cell": {"a": 9.303, "b": 8.406, "c": 6.909, "beta": 103.42}, "sites": [["Ca", "4e", 0, 0.1196, 0.25], ["Ca", "8f", 0.1776, 0.4337, 0.9841], ["Ir", "8f", 0.1728, 0.2258, 0.6359], ["B", "4e", 0, 0.7889, 0.25]], "relaxed_in": "r²SCAN", "starting_structure": "a guess, made by putting other elements into another crystal's structure, and relaxing or resizing it with learned potentials"}, "ground_state": {"method": "r²SCAN", "program": "dft", "energy_above_hull_meV_per_atom": 15, "magnetic_order": "none"}, "notes_on_the_results": {"notes": ["By Löwdin's projections in the DFT code, Ir's d orbitals hold 8.19 electrons, and dxy + dx²−y² − (dxz + dyz)/2 − dz² is +0.39, with z along the axis of Vzz. These counts move charge from anions to cations, so they compare only between sites with like neighbours, and to about 0.03 electron. A positive imbalance makes Vzz more positive, but uneven p orbitals, which aren't counted, often outweigh it.", "The gradient at Ir is less sure than the known error says.", "At Ca1, Ca2 and B, a coarser mesh of k-points may change the gradient by up to a quarter, or by 0.04 × 10²¹ V/m² where it is small."]}, "run_times": {"this_property": ["r²SCAN single point with electric field gradients (12 atoms, 800 k-points): 71 s on 4 vCPUs (Intel Xeon).", "r²SCAN single point with electric field gradients on a coarser k-mesh as a check (12 atoms, 336 k-points): 40 s on 4 vCPUs (Intel Xeon).", "r²SCAN single point (12 atoms, 336 k-points): 10 s on 16 vCPUs (AMD EPYC).", "Together these used 10 vCPU-minutes."]}}